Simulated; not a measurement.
{"formula": "Cs2Ru(NO)(C2O4)Cl3", "space_group": "P-1", "property": "effective masses", "method": {"name": "r²SCAN without spin–orbit coupling or phonons, as the bare bands' conductivity masses, averaged over each edge's carriers at 300 K", "program": "The DFT code and BoltzTraP2 26.3.1"}, "notes": ["A carrier's mass is the harmonic mean over directions.", "The distance to the next band is the least at one k-point, among the states within 0.1 eV of the edge.", "A density-of-states mass gives the effective density of states at 300 K, and can lie under the conductivity mass where a band isn't parabolic.", "Values are capped at 50 mₑ. A heavier mass is only rough, and the interpolation's noise can make it far too light.", "Coordinates of k are in the reciprocal axes of the conventional cell.", "The remaining notes are on the crystal's structure and ground state.", "The gap in r²SCAN is typically 20 to 30% too narrow, by our tests."], "caution": "Some of these results are doubtful; see the notes after them.", "structure": {"cell": {"a": 6.938, "b": 7.376, "c": 12.84, "alpha": 87.81, "beta": 80.33, "gamma": 67.52}, "sites": [["Cs", "2i", 0.0676, 0.1687, 0.1447], ["Cs", "2i", 0.1865, 0.6464, 0.4145], ["Ru", "2i", 0.3081, 0.1943, 0.7937], ["C", "2i", 0.3812, 0.0769, 0.3599], ["C", "2i", 0.4034, 0.9217, 0.6237], ["O", "2i", 0.2141, 0.1931, 0.4073], ["O", "2i", 0.2414, 0.0427, 0.6864], ["O", "2i", 0.3941, 0.8141, 0.5569], ["O", "2i", 0.3948, 0.9447, 0.2922], ["O", "2i", 0.4356, 0.4219, 0.9233], ["N", "2i", 0.3813, 0.3263, 0.8763], ["Cl", "2i", 0.0552, 0.6805, 0.1288], ["Cl", "2i", 0.2449, 0.4538, 0.672], ["Cl", "2i", 0.3786, 0.908, 0.8979]], "relaxed_in": "r²SCAN", "starting_structure": "a measured one from the Crystallography Open Database"}, "values": {"electron_mass_mₑ": 11, "electron_masses_by_direction_mₑ": {"at 7° from a": 4.8, "at 7° from the normal to the ac plane": 16, "at 3° from the normal to the ab plane": "over 50"}, "electron_density_of_states_mass_mₑ": 7.8, "effective_density_of_conduction_states_at_300_K_per_cm3": 5.5e+20, "conduction_bottom_at": "Γ", "distance_to_the_next_conduction_band_eV": 0.01, "hole_mass_mₑ": "over 50", "hole_masses_by_direction_mₑ": {"at 9° from a": 32, "at 17° from the normal to the ac plane": "over 50", "at 17° from c": "over 50"}, "hole_density_of_states_mass_mₑ": 14, "effective_density_of_valence_states_at_300_K_per_cm3": 1.3e+21, "valence_top_at": "zone-boundary point k = (0, 0, 0.5)", "distance_to_the_next_valence_band_eV": 0.02}, "ground_state": {"method": "r²SCAN", "program": "dft", "energy_above_hull_meV_per_atom": 107, "magnetic_order": "none"}, "notes_on_the_results": {"notes": ["The conduction band comes within 0.02 eV of its bottom at the zone-boundary point k = (0, 0, 0.5) too.", "Electrons, whose edge lies at Γ: 4.79 mₑ at 7° from a, 15.5 at 7° from the normal to the ac plane and 130 at 3° from the normal to the ab plane, with a harmonic mean of 10.7. Their band comes within 0.02 eV of that edge at the zone-boundary point k = (0, 0, 0.5), where the gap counts as direct. Their density-of-states mass, with all bands and valleys, is 7.84 mₑ. At the edge's own wavevector, the next band lies 0.06 eV higher. Among the states within 0.1 eV of the edge, that vertical distance falls to about 0.01 eV.", "Holes, whose edge lies at the zone-boundary point k = (0, 0, 0.5): 31.5 mₑ at 9° from a, 59 at 17° from the normal to the ac plane and 160 at 17° from c, with a harmonic mean of 55. Their density-of-states mass, with all bands and valleys, is 14.2 mₑ. At the edge's own wavevector, the next band lies 0.05 eV lower. Among the states within 0.1 eV of the edge, that vertical distance falls to about 0.02 eV."], "on_the_method": {"known_error": "We have no test on bands as narrow as its electrons' and holes', whose masses depend strongly on the functional, and whose real carriers often hop as small polarons."}}, "run_times": {"this_property": ["r²SCAN single point with band energies, 4 runs (28 atoms, 18 k-points): from 19 s (bands at 56 k-points) to 61 s (bands at 320 k-points) on 16 vCPUs (AMD EPYC), summing to 2.8 min.", "BoltzTraP2, band interpolation and Boltzmann transport (28 atoms, 7 bands, 261 irreducible k-points): 3 s on 4 vCPUs (Intel Xeon).", "Together these used 46 vCPU-minutes."]}}